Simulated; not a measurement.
{"formula": "Sr2NbMoO6", "space_group": "C2/m", "property": "Bader charges", "method": {"name": "r²SCAN+U (U = 2.7 eV on Mo), with Bader's analysis of the density", "program": "our DFT code", "known_error": "In our tests on over 100 crystals, our DFT code's and VASP's mean charges of an element differed by 0.01 e in the median, and by about 0.3 e at most, in perchlorates, where our DFT code's match a calculation with all the electrons."}, "notes": ["A Bader charge is not an oxidation state: in a salt it's usually smaller, and in an alloy it also counts how the atoms share the space.", "Our own script averages the atoms' charges, and gives any maximum of the density on a bond between two like atoms of a non-metal or metalloid to those atoms.", "The remaining notes are on the crystal's structure and ground state.", "A non-collinear magnetic order, of which none was calculated, may be lower.", "The gap in r²SCAN+U may be too narrow, but a U on Mo or W can also open a gap in a crystal that is really a metal.", "r²SCAN+U can choose the wrong magnetic order, or give one to a crystal that really has none."], "caution": "The crystal's structure or ground state is in some doubt; see the notes after the results.", "structure": {"cell": {"a": 9.859, "b": 5.691, "c": 5.743, "beta": 125.45}, "sites": [["Sr", "4i", 0.25, 0, 0.7558], ["Nb", "2a", 0, 0, 0], ["Mo", "2d", 0, 0.5, 0.5], ["O", "4i", 0.2423, 0, 0.3087], ["O", "8j", 0.0356, 0.2443, 0.7937]], "relaxed_in": "r²SCAN+U (U = 2.7 eV on Mo)", "starting_structure": "a calculated one, made by putting other elements into a structure from the Materials Project or the Crystallography Open Database and relaxing it with the learned potential PET-OMat"}, "values": {"mean_charges_e": {"Sr": 1.63, "Nb": 2.82, "Mo": 2.01, "O": -1.35}, "mean_basin_volumes_Å3": {"Sr": 16.1, "Nb": 8.8, "Mo": 11.7, "O": 13.1}}, "ground_state": {"method": "r²SCAN+U", "program": "our DFT code", "energy_above_hull_meV_per_atom": 0, "magnetic_order": "antiferromagnetic"}, "notes_on_the_results": {"notes": ["The remaining notes are on the crystal's structure and ground state.", "The lowest calculated mixture of competing phases rests on the fitted energy of Mo, with which that metal's compounds are usually off by 0.1 eV for each of its atoms, and seldom by over 0.3. Alloys and other metal-rich compounds of Mo are left out in r²SCAN+U, and one of them might lower the mixture.", "In its magnetic order, a distortion shifts atoms by up to 0.04 Å, which is averaged out in the structure that is given."]}, "run_times": {"this_property": ["Our DFT code, r²SCAN+U single point with Bader charges (20 atoms, 150 k-points, spin-polarised): 50 s on 16 vCPUs (AMD EPYC)."]}}